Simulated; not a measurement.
{"formula": "SrMgCr2O8", "space_group": "P-3m1", "property": "lattice thermal conductivity", "of": {"temperature_K": 300}, "method": {"name": "harmonic phonons by finite displacements in r²SCAN", "program": "Our DFT code for the forces and phonopy 4.13 for the interpolation, with our own scripts for the force constants and sums", "known_error": "In our tests of r²SCAN, 11 of 136 crystals with a measured structure had an imaginary mode, and in 7 crystals whose lowest mode was at 20i to 73i cm⁻¹, VASP's lay within 9 cm⁻¹ of it."}, "notes": ["The remaining notes are on the crystal's structure and ground state.", "In a chromate or an alkali metal's vanadate, the gap in r²SCAN can be too wide, as four were by 15 to 23% in our tests."], "caution": "Some of these results are doubtful; see the notes after them.", "structure": {"cell": {"a": 5.418, "c": 6.842}, "sites": [["Sr", "1a", 0, 0, 0], ["Mg", "1b", 0, 0, 0.5], ["Cr", "2d", "1/3", "2/3", 0.2312], ["O", "2d", "1/3", "2/3", 0.9947], ["O", "6i", 0.1671, 0.8329, 0.3063]], "relaxed_in": "r²SCAN", "starting_structure": "a calculated one from the Alexandria database"}, "values": {"conductivity_W_per_m_K": null}, "ground_state": {"method": "r²SCAN", "program": "our DFT code", "energy_above_hull_meV_per_atom": 22, "magnetic_order": "none"}, "notes_on_the_results": {"notes": ["No conductivity was calculated, since the Boltzmann equation needs every phonon to be real.", "There are imaginary modes at 4 of the 4 wavevectors that were calculated. The lowest calculated mode is 61i cm⁻¹ at A. It has 58% of its kinetic energy on Sr and 40% on O, and moves the atoms mostly perpendicular to c. Sr moves furthest. So the crystal would distort at 0 K, unless zero-point motion prevents it. Heat can make such a structure stable, which harmonic phonons can't show."]}, "run_times": {"this_property": ["Our DFT code, r²SCAN single point, 13 runs (12 atoms, 144 k-points): 9 to 28 s each on 4 vCPUs, summing to 5.2 min.", "Our DFT code, r²SCAN single point, 29 runs (24 atoms, 72 k-points): 11 to 19 s each on 16 vCPUs (AMD EPYC), summing to 7.4 min.", "Our DFT code, r²SCAN DFPT permittivity and Born charges with their ground state (12 atoms, 100 k-points, further k-points of its own for the field's response): 8 s on 16 vCPUs (AMD EPYC).", "phonopy, phonon spectrum and thermal properties from given force constants (12 atoms): 7 s on 4 vCPUs (Intel Xeon).", "phonopy, phonon density of states from given force constants (12 atoms): 4 s on 4 vCPUs (Intel Xeon).", "Together these used 2.4 vCPU-hours."]}}